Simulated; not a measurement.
{"formula": "MgNiIn", "space_group": "Pnma", "property": "plasma frequency and Fermi velocity", "method": {"name": "r²SCAN", "program": "The DFT code and BoltzTraP2 26.3.1", "known_error": "In our tests on 28 metals, its plasma frequencies missed the measured ones by 13% in the median and were mostly too high, most of all in the magnets Fe and FeSn, at 1.7 and 2.6 times the measured."}, "notes": ["BoltzTraP2 interpolated the bands from 1056 irreducible k-points. The sums over the Fermi surface are at 300 K, without spin–orbit coupling. The plasma frequency is Drude's, unscreened. All electrons are taken to have one mean free path λ, which isn't calculated. Correlations that make electrons heavier are left out."], "values": {"plasma_frequency_eV": 4.43, "rms_fermi_velocity_1e5_m_per_s": 6.05, "resistivity_times_mean_free_path_1e-16_ohm_m2": 15.7, "lowest_plasma_frequency_eV": 3.73, "highest_plasma_frequency_eV": 5.33, "resistivity_times_mean_free_path_along_best_axis_1e-16_ohm_m2": 10.5, "resistivity_times_mean_free_path_along_worst_axis_1e-16_ohm_m2": 23.1}, "structure": {"cell": {"a": 8.451, "b": 4.336, "c": 6.156}, "sites": [["Mg", "4c", 0.1191, 0.25, 0.2269], ["Ni", "4c", 0.3926, 0.25, 0.9861], ["In", "4c", 0.152, 0.25, 0.7249]], "relaxed_in": "r²SCAN", "starting_structure": "a calculated one from the Open Quantum Materials Database"}, "ground_state": {"method": "r²SCAN", "program": "dft", "energy_above_hull_meV_per_atom": 31, "magnetic_order": "none"}, "notes_on_the_results": {"notes": ["The plasma frequency is 5.33 eV along b, 4.05 along a and 3.73 along c, with a root mean square of 4.43. On their own k-mesh, these sums have 0.39 states per eV and atom at the Fermi level.", "The resistivity times λ is 10.5 × 10⁻¹⁶ Ω m² along b, 18.9 along a and 23.1 along c, with a harmonic mean of 15.7.", "The remaining notes are on the crystal's structure and ground state.", "The crystal lies 31 meV per atom above another structure of this formula, one from Alexandria in space group Fddd."]}, "run_times": {"this_property": ["r²SCAN single point with band energies, 7 runs (12 atoms, 210 k-points): from 9 s (bands at 168 k-points) to 64 s (bands at 1,056 k-points) on 16 vCPUs, summing to 3.1 min.", "BoltzTraP2, band interpolation and Boltzmann transport, 4 runs (12 atoms, 8 bands): from 5 s (69 irreducible k-points) to 10 s (1,056 irreducible k-points) on 4 vCPUs (AMD EPYC), summing to 27 s.", "Together these used 52 vCPU-minutes."]}}